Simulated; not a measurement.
{"formula": "CdZn4Se5", "space_group": "I-4m2", "property": "Seebeck coefficient against doping and temperature", "of": {"carriers": "holes"}, "method": {"name": "Boltzmann equation at a constant relaxation time, on HSE06's bands with spin–orbit coupling, as our own script fitted them to its levels and r²SCAN's", "program": "The DFT code and BoltzTraP2 26.3.1", "known_error": "In our only tests with gaps over 1 eV in r²SCAN, on three oxides and TiCoSb, whose gaps reach 2.2 eV, it fell short of all 14 measured coefficients, typically by a third. Our checks add no k-points between the lines that a note describes, so a value can occasionally be off by several times what they show, above all where many bands cross near an edge, as in a supercell."}, "notes": ["Each mass is that of one parabolic band with as many holes and the same conductivity or Seebeck coefficient.", "The values without an axis are for grains of all orientations side by side.", "While one sign of carrier conducts, the coefficient depends on how the relaxation time changes with energy, and not on its length. The second set of values has scattering in proportion to the density of states, which in doped crystals missed measurements by more, nearly always falling short, and sometimes had the wrong sign.", "Doping only moves the Fermi level in the static crystal's bands, which is crude at 10²¹ per cm³. Phonon drag and polarons are left out, and whether the crystal can be so doped or so heated isn't calculated.", "The remaining notes are on the crystal's structure and ground state.", "The gap in r²SCAN is typically 20 to 30% too narrow, by our tests."], "caution": "Some of these results are doubtful; see the notes after them.", "values": {"net_doping_per_cm3": [1e+18, 1e+19, 1e+20, 1e+21], "seebeck_coefficient_microvolt_per_K": {"300 K": [484, 296, 138, 35], "600 K": [597, 400, 213, 74], "900 K": [659, 461, 268, 115]}, "seebeck_coefficient_with_scattering_by_density_of_states_microvolt_per_K": {"300 K": [363, 184, 75, 8], "600 K": [504, 310, 142, 30], "900 K": [577, 380, 195, 55]}, "seebeck_coefficient_by_axis_microvolt_per_K": {"a": {"300 K": [480, 294, 142, 37], "600 K": [605, 409, 223, 78], "900 K": [668, 470, 278, 118]}, "c": {"300 K": [492, 300, 127, null], "600 K": [577, 379, 186, null], "900 K": [629, 431, 238, null]}}, "conductivity_over_relaxation_time_1e18_per_ohm_m_s": {"300 K": [0.038, 0.37, 3.5, 23], "600 K": [0.032, 0.32, 3.0, 22], "900 K": [0.028, 0.28, 2.7, 22]}, "conductivity_over_relaxation_time_by_axis_1e18_per_ohm_m_s": {"a": {"300 K": [0.041, 0.4, 3.6, 29], "600 K": [0.035, 0.35, 3.4, 28], "900 K": [0.032, 0.32, 3.1, 27]}, "c": {"300 K": [0.033, 0.33, 3.1, null], "600 K": [0.026, 0.26, 2.4, null], "900 K": [0.02, 0.2, 1.9, null]}}, "fermi_level_below_the_valence_band_top_eV": {"300 K": [-0.07, 0.0, 0.08, 0.28], "600 K": [-0.21, -0.09, 0.04, 0.27], "900 K": [-0.39, -0.21, -0.02, 0.25]}, "conductivity_mass_in_electron_masses": {"300 K": [0.73, 0.75, 0.81, 1.2], "600 K": [0.88, 0.88, 0.93, 1.3], "900 K": [1.0, 1.0, 1.0, 1.3]}, "seebeck_mass_in_electron_masses": {"300 K": [0.93, 0.98, 1.2, 1.2], "600 K": [1.1, 1.1, 1.2, 1.3], "900 K": [1.2, 1.2, 1.2, 1.4]}, "highest_power_factor_over_relaxation_time_1e10_W_per_m_K2_s": {"300 K": 6.6, "600 K": 15, "900 K": 29}, "doping_at_that_power_factor_per_cm3": {"300 K": 1e+20, "600 K": 2e+20, "900 K": 1e+21}, "seebeck_coefficient_at_that_power_factor_microvolt_per_K": {"300 K": 128, "600 K": 154, "900 K": 115}, "gap_of_these_bands_eV": 1.98}, "structure": {"cell": {"a": 4.057, "c": 28.986}, "sites": [["Cd", "2a", 0, 0, 0], ["Zn", "4e", 0, 0, 0.2019], ["Zn", "4e", 0, 0, 0.3944], ["Se", "2c", 0, 0.5, 0.25], ["Se", "4f", 0, 0.5, 0.0578], ["Se", "4f", 0, 0.5, 0.6537]], "relaxed_in": "r²SCAN", "starting_structure": "a calculated one from the Materials Project"}, "ground_state": {"method": "r²SCAN", "program": "dft", "energy_above_hull_meV_per_atom": 9, "magnetic_order": "none"}, "notes_on_the_results": {"notes": ["The bands are r²SCAN's, corrected by a fit to HSE06's own levels at 36 k-points. Near the edges the fit misses a point that is left out of it by about 2 meV, on average.", "The bands have a gap of 1.98 eV, against a gap of 1.47 eV in r²SCAN with spin–orbit coupling.", "The sums count the calculated bands' states within 1.2 eV of the band edges, with BoltzTraP2's limit on the Fermi function's argument (fd._FD_XMAX) set to 60. For the second set, our script finds the mean squared velocity at each energy in bins of 0.005 meV, on up to eight randomly shifted k-meshes.", "BoltzTraP2 interpolated the bands from 163 k-points that symmetry leaves distinct, and misses further points near the edges by about 1 meV. The crystal's lattice planes lie up to 14.5 Å apart, so each k-point near a band edge was put on a line of 12 across the zone, at right angles to those planes. As a check, the sums were repeated with lines of half as many, and with a Fourier series that is smoother from one line to the next, each time with other random shifts. That changes the given tables of Seebeck coefficients and conductivities by 4% or less, with a coefficient's size taken as at least 86 μV/K and at most 500. Any that it changes by over 5%, or doesn't give, is null, as is an axis's coefficient wherever its conductivity is. So is any mass or power factor that rests on one, or itself changes by over 10%, or whose best doping isn't settled.", "The highest power factor is sought among the dopings of 10¹⁷ to 10²¹ per cm³ that give the coefficient the carriers' own sign, and leave the Fermi level within 0.5 eV of the gap. At 900 K it is still rising at one of those limits.", "The remaining notes are on the crystal's structure and ground state.", "Learned potentials relaxed some other structures of this formula and put them higher, and DFT didn't calculate them, so one may still be lower."]}, "run_times": {"this_property": ["r²SCAN+SOC single point with band energies, 4 runs (10 atoms, 49 k-points): from 15 s (bands at 8 k-points) to 62 s (bands at 102 k-points) on 16 vCPUs, summing to 2.2 min.", "r²SCAN+SOC single point with band energies, 2 runs (10 atoms, 49 k-points): 36 s (bands at 7 k-points) and 40 s (bands at 6 k-points) on 4 vCPUs (AMD EPYC).", "Gaussian-process model of a hybrid's correction to the bands, 3 runs: 1 to 2 s each on 4 vCPUs (AMD EPYC), summing to 4 s.", "HSE06+SOC single point with band energies, 3 runs (10 atoms, 25 k-points, light settings): from 3.9 min to 4.6 min (both of those: bands at 9 k-points) on 16 vCPUs (AMD EPYC), summing to 12 min.", "BoltzTraP2, band interpolation and Boltzmann transport, 3 runs (10 atoms, 18 bands): from 17 s (110 irreducible k-points) to 22 s (163 irreducible k-points) on 4 vCPUs (AMD EPYC), summing to 59 s.", "Together these used 4.1 vCPU-hours."]}}